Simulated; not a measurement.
{"formula": "ScMgIr4Ga2", "space_group": "P4/mmm", "property": "Bader charges", "method": {"name": "r²SCAN, with Bader's analysis of the density", "program": "our DFT code", "known_error": "In our tests on over 100 crystals, our DFT code's and VASP's mean charges of an element differed by 0.01 e in the median, and by about 0.3 e at most, in perchlorates, where our DFT code's match a calculation with all the electrons."}, "notes": ["A Bader charge is not an oxidation state: in a salt it's usually smaller, and in an alloy it also counts how the atoms share the space.", "Our own script averages the atoms' charges, and gives any maximum of the density on a bond between two like atoms of a non-metal or metalloid to those atoms.", "Electrons between the atoms, as in an electride, count as an atom's unless the density has a maximum there.", "The values leave out spin–orbit coupling."], "structure": {"cell": {"a": 4.347, "c": 6.148}, "sites": [["Sc", "1a", 0, 0, 0], ["Mg", "1d", 0.5, 0.5, 0.5], ["Ir", "4i", 0, 0.5, 0.2555], ["Ga", "1b", 0, 0, 0.5], ["Ga", "1c", 0.5, 0.5, 0]], "relaxed_in": "r²SCAN", "starting_structure": "a calculated one from the Open Quantum Materials Database"}, "values": {"mean_charges_e": {"Sc": 1.61, "Mg": 1.63, "Ir": -1.17, "Ga": 0.73}, "mean_basin_volumes_Å3": {"Sc": 8.7, "Mg": 4.6, "Ir": 20.3, "Ga": 10.8}}, "ground_state": {"method": "r²SCAN", "program": "our DFT code", "energy_above_hull_meV_per_atom": 0, "magnetic_order": "none"}, "run_times": {"this_property": ["Our DFT code, r²SCAN single point with Bader charges (8 atoms, 720 k-points): 25 s on 4 vCPUs (AMD EPYC)."]}}